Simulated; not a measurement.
{"formula": "CaSc3In4", "space_group": "R-3m", "property": "Bader charges", "method": {"name": "r²SCAN, with Bader's analysis of the density", "program": "our DFT code", "known_error": "In our tests on over 100 crystals, our DFT code's and VASP's mean charges of an element differed by 0.01 e in the median, and by about 0.3 e at most, in perchlorates, where our DFT code's match a calculation with all the electrons."}, "notes": ["Sites are numbered by element in the order of the structure's list, and are given only where an element's atoms differ by 0.05 e or more.", "A Bader charge is not an oxidation state: in a salt it's usually smaller, and in an alloy it also counts how the atoms share the space.", "Our own script averages the atoms' charges, and gives any maximum of the density on a bond between two like atoms of a non-metal or metalloid to those atoms.", "Electrons between the atoms, as in an electride, count as an atom's unless the density has a maximum there."], "values": {"mean_charges_e": {"Ca": 1.26, "Sc": 1.35, "In": -1.33}, "charges_of_unlike_sites_e": {"In1": -1.29, "In2": -1.37}, "mean_basin_volumes_Å3": {"Ca": 13.9, "Sc": 14.0, "In": 33.3}}, "structure": {"cell": {"a": 5.112, "c": 25.058}, "sites": [["Ca", "3a", 0, 0, 0], ["Sc", "3b", 0, 0, 0.5], ["Sc", "6c", 0, 0, 0.2498], ["In", "6c", 0, 0, 0.1271], ["In", "6c", 0, 0, 0.3772]], "relaxed_in": "r²SCAN", "starting_structure": "a calculated one from the Alexandria database"}, "ground_state": {"method": "r²SCAN", "program": "our DFT code", "energy_above_hull_meV_per_atom": 76, "magnetic_order": "none"}, "run_times": {"this_property": ["Our DFT code, r²SCAN single point with Bader charges (8 atoms, 500 k-points): 19 s on 4 vCPUs (AMD EPYC)."]}}